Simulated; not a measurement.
{"formula": "CdRhF6", "space_group": "R-3", "property": "magnetocrystalline anisotropy and orbital moments", "method": {"name": "r²SCAN with spin–orbit coupling", "program": "dft", "known_error": "Our tests hardly cover such a crystal, and so don't give its error."}, "notes": ["These values belong to the calculated collinear order, which may well not be the real one, and another order would have others.", "With 4d and 5d ions we have set three insulators against measurements, whose sizes are uncertain by a factor of two or three. For SrRu₂O₆ and NaOsO₃ r²SCAN gave the measured easy axis, but a smaller size, by up to about five times, or fifteen with canting left out. For (NH₄)₂ReF₆, with rubidium standing in for its ammonium, it gave about twice the size that a powder's susceptibility suggests, and the other sign.", "The finest k-mesh has 448 points, with a smearing of 0.05 eV.", "The anisotropy is for 0 K, and includes the dipolar energy.", "The remaining notes are on the crystal's structure and ground state.", "r²SCAN can choose the wrong magnetic order, or give one to a crystal that really has none."], "caution": "Some of these results are doubtful; see the notes after them.", "values": {"anisotropy_constant_MJ_per_m3": -7.78, "anisotropy_energy_meV_per_magnetic_atom": -5.3, "easy_plane_at_right_angles_to": "c", "direction_is_clear_of_the_known_error": null, "spin_magnetisation_T": 0.11}, "structure": {"cell": {"a": 5.123, "c": 14.452}, "sites": [["Cd", "3a", 0, 0, 0], ["Rh", "3b", 0, 0, 0.5], ["F", "18f", 0.0091, 0.3073, 0.4222]], "relaxed_in": "r²SCAN", "starting_structure": "a calculated one from the Materials Project"}, "ground_state": {"method": "r²SCAN", "program": "dft", "energy_above_hull_meV_per_atom": 0, "magnetic_order": "ferromagnetic", "kind_of_order_is_decided_in_this_method": false}, "notes_on_the_results": {"notes": ["These values may be far off, even in sign, since it is an insulator whose Rh has 3 of one spin's d orbitals, and 2 of the other's, over 80% full.", "The anisotropy is from self-consistent runs with spin–orbit coupling, since second variation fails for it. In r²SCAN, without the coupling, the spin moments within atomic spheres are Rh 0.58, F 0.04 μB. Without spin–orbit coupling, and on a rough k-mesh, the gap is about 0.4 eV. With the coupling, the narrowest in the self-consistent runs is 0.32 eV.", "The spins come out lying in the plane at right angles to c. Along c they cost 5.32 meV per magnetic atom more, so K = −7.78 MJ/m³.", "No orbital moments are given, since they come from second variation, which fails for this crystal.", "The anisotropy field 2|K|/M would be 183.6 T, but no field, magnetic hardness or energy product is given as a value where μ₀M is under 0.2 T.", "The remaining notes are on the crystal's structure and ground state.", "The magnetic order is undecided, since the lowest states are too close to rank with confidence.", "The gap depends on the order: in r²SCAN and on the same k-points, another state, with opposed spins and no net moment, has a gap that is 0.07 eV wider.", "Without a U, the gap in r²SCAN of a compound with moments on an open d shell can be several times too narrow.", "The ground state leaves out spin–orbit coupling, which is strong on Rh, and can change or remove the moments, and with them the order and any gap."]}, "run_times": {"this_property": ["r²SCAN single point with force-theorem magnetic anisotropy, stopped by an error (8 atoms, 196 k-points, spin-polarised): 12 s on 16 vCPUs (AMD EPYC).", "r²SCAN single point (8 atoms, 196 k-points, spin-polarised): 20 s on 4 vCPUs (AMD EPYC).", "pymatgen, Ewald sums of magnetic dipoles: 1 s on 4 vCPUs (AMD EPYC).", "r²SCAN+SOC single point, 4 runs (8 atoms): from 20 s (196 k-points) to 89 s (448 k-points) on 16 vCPUs (AMD EPYC), summing to 3.2 min.", "Together these used 56 vCPU-minutes."]}}